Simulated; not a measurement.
{"formula": "TiS2", "space_group": "P-3m1", "property": "point defect", "of": {"defect": "Ga on Ti's site"}, "method": {"name": "HSE06 supercell at one k-point, with the atoms held where r²SCAN+rVV10 left them after a search in PBEsol, and corrected for its size", "program": "VASP 6.6.1, with our DFT code for the band gap and the permittivities, and pydefect 0.10.1 for the correction", "known_error": "Only two deep acceptors' levels were checked, which were 0.06 and 0.13 eV deeper than measured."}, "notes": ["Charges from +1 to −1 were calculated, in a supercell of 54 atoms whose images lie 10.2 Å apart. There, at one mean-value k-point, away from Γ, VASP relaxed eight defect structures with PBEsol, and then, with r²SCAN+rVV10, the best at each charge that the defect held. A relaxation stops, often at its first step in the second functional, once it is predicted to gain under 4 meV more in the first or 8 meV in the second, and that gain is counted. One that runs out of steps may have up to 50 meV left. The size correction (after Kumagai and Oba) uses a static permittivity of 9 to 163 by axis.", "This Ga has no valence electron left to give once the defect's charge is −1, so at +1 the further holes are on the host's atoms, some of which may have formed a new bond. Only the nearest neighbours are listed, so longer bonds may be left out."], "caution": "Some of these results are doubtful; see the notes after them.", "values": {"host_band_gap_eV": 0.62}, "structure": {"cell": {"a": 3.411, "c": 5.74}, "sites": [["Ti", "1a", 0, 0, 0], ["S", "2d", "1/3", "2/3", 0.2448]], "relaxed_in": "r²SCAN+rVV10", "starting_structure": "a measured one from the Crystallography Open Database"}, "ground_state": {"method": "r²SCAN+rVV10", "program": "our DFT code", "energy_above_hull_meV_per_atom": 0, "magnetic_order": "none"}, "notes_on_the_results": {"notes": ["VASP then ran HSE06 on three of the defect's structures and on the perfect cell, with the atoms held. Those are the states that were stable in r²SCAN or might become so, and the hybrid hasn't tested any other charge. The valence-band top is the perfect cell's highest level, moved by r²SCAN's step from its k-point to the true top, and the gap of 0.6 eV is HSE06's by our DFT code.", "As the Fermi level rises through the gap, the defect's charge seems to go from +1 to −1. (+1/−1) isn't settled: at a charge of 0, not every starting structure settled in the search for a distortion that traps its hole. Whatever that state's energy, the charges +1 and −1 cross 0.04 eV above the valence-band top and 0.58 eV below the conduction-band bottom, so the acceptor level is at least that deep. The charge of +1 may not be stable at all, since the state at a charge of 0 may lie lower.", "Counting from the valence-band top, the study from r²SCAN+rVV10's energies, in the same gap, has (0/−1) not settled.", "At a charge of −1, it has 6 S at 2.42 to 2.46 Å, where Ti had 6 S at 2.42 Å. At a charge of +1, it has 4 S at 2.23 to 2.31 Å, where Ti had 6 S at 2.42 Å (of which 2 S are now 3.09 to 3.38 Å away), and lies 0.9 Å off the site, and one S atom has moved 1.2 Å towards the defect's site.", "Not every starting structure settled in the search for a distortion that traps a hole at a charge of −1, so a lower state at a charge of 0 may have been missed.", "These further numbers aren't settled. By HSE06's own states, at +1, 0 and −1, (0/−1) lies 0.22 eV inside the valence band. The energy of so spread a hole depends on the cell. At its one k-point, the perfect crystal's highest filled level lies 0.41 eV below the valence-band top, and the hole gains up to 0.13 eV by exchange with itself.", "The remaining notes are on the crystal's structure and ground state.", "In r²SCAN+rVV10, a gap as narrow as this crystal's is often half the real one, or less."]}, "run_times": {"this_property": ["Our DFT code, r²SCAN single point, 2 runs (3 atoms): 4 s (196 k-points) and 5 s (847 k-points) on 4 vCPUs (AMD EPYC).", "Our DFT code, r²SCAN single point with band energies, 4 runs (3 atoms): from 4 s (450 k-points, bands at 6 k-points) to 6 s (450 k-points, bands at 232 k-points) on 4 vCPUs (AMD EPYC), summing to 20 s.", "Our DFT code, HSE06 single point with band energies (3 atoms, 288 k-points, bands at 3 k-points): 19 s on 16 vCPUs (AMD EPYC).", "Our DFT code, HSE06 single point (3 atoms, 288 k-points): 8 s on 16 vCPUs (AMD EPYC).", "Our DFT code, r²SCAN DFPT Γ-point phonons, permittivity and Born charges with their ground state (3 atoms, 847 k-points, 1,372-point k-mesh for the density and further k-points of its own for the field's response): 27 s on 16 vCPUs (AMD EPYC).", "pydefect, finite-size charge corrections, 9 runs: 3 to 4 s each on 4 vCPUs (AMD EPYC), summing to 32 s.", "Its runs, timed or not, include those on the perfect crystal, and the semilocal search for the defect's structures."]}}